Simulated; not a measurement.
{"formula": "LiNb3O8", "space_group": "C2/c", "property": "relaxed structure and formation energy", "method": {"name": "r²SCAN", "program": "dft", "known_error": "On oxides and halides in our tests, it missed measured formation enthalpies by 0.07 eV per atom and volumes by 1% on average. Its competing phases and elements may have used any of our builds. Put on one zero, their energies agreed within 0.13 meV per atom in nine of ten, but about one magnetic run in fifty ended in another state."}, "notes": ["A learned potential took the relaxation's first steps, and DFT finished it. No distortion of lower symmetry was looked for, except any that an order of spins or orbitals brings, so the crystal may be unstable against one.", "The hull is built from a list of measured and predicted phases of these elements, in the same method. Most of those were relaxed by a learned potential and then loosely by DFT, which in a few left the potential's cell as it was.", "In our tests the cohesive energies of 22 transition metals missed by 0.4 eV per atom on average, and a compound carries its elements' errors in proportion.", "A label such as Nb1 counts that element's sites, in the structure's order.", "The formation energy is relative to bcc Li, bcc Nb and O₂ molecules.", "In a wide-gap oxide of Ti, V, Nb, Ta, Mo or W, the gap in r²SCAN is typically 0 to 15% below the measured edge of absorption, by our tests."], "caution": "Some of these results are doubtful; see the notes after them.", "structure": {"cell": {"a": 9.47, "b": 11.601, "c": 5.021, "beta": 90.96}, "sites": [["Li", "4e", 0, 0.1607, 0.25], ["Nb", "4e", 0, 0.6622, 0.25], ["Nb", "8f", 0.237, 0.0908, 0.7494], ["O", "8f", 0.1154, 0.197, 0.6016], ["O", "8f", 0.1182, 0.3202, 0.074], ["O", "8f", 0.1311, 0.4363, 0.5779], ["O", "8f", 0.1469, 0.0493, 0.0656]], "relaxed_in": "r²SCAN", "before_relaxation": {"source": "a guess, made by putting other elements into another crystal's structure, and relaxing or resizing it with learned potentials", "space_group": "C2/c", "cell": {"a": 9.452, "b": 11.596, "c": 5.025, "beta": 91.15}, "sites": [["Li", "4e", 0, 0.1556, 0.25], ["Nb", "4e", 0, 0.6611, 0.25], ["Nb", "8f", 0.2359, 0.0913, 0.7497], ["O", "8f", 0.1142, 0.1971, 0.5997], ["O", "8f", 0.1187, 0.3203, 0.0745], ["O", "8f", 0.1317, 0.4364, 0.5775], ["O", "8f", 0.145, 0.0485, 0.0634]]}}, "values": {"formation_energy_eV_per_atom": -2.862, "energy_above_hull_meV_per_atom": 0, "cohesive_energy_eV_per_atom": 6.5, "band_gap_eV": 3.37, "gap_is_direct": false, "least_direct_gap_eV": 3.45, "density_g_per_cm3": 4.98, "volume_Å3_per_atom": 11.49, "magnetic_order": "none", "dimensions_of_bonding": 3, "is_polar": false, "nearest_neighbours_Å": {"Nb–O": 1.84, "Li–O": 2.1}, "neighbours": {"Li": "6 O (2 at 2.10, 2 at 2.12 and 2 at 2.34 Å) [LiO₆ octahedron, uneven bonds, angles 76 to 105°]", "Nb1": "6 O (2 at 1.91, 2 at 1.97 and 2 at 2.11 Å) [NbO₆ octahedron, uneven bonds, angles 78 to 106°]", "Nb2": "6 O at 1.84 to 2.34 Å [NbO₆ octahedron, uneven bonds, angles 75 to 105°]", "O1": "2 Nb at 1.84 and 2.11 Å and 1 Li at 2.10 Å", "O2 and O4": "2 Nb at 1.88 to 2.05 Å and 1 Li at 2.12 to 2.34 Å", "O3": "3 Nb (1 at 1.91, 1 at 2.10 and 1 at 2.34 Å)"}, "shortest_distances_of_other_pairs_Å": {"Li–Nb": 3.24, "Nb–Nb": 3.28}, "lowest_mixture_of_other_formulas": [{"formula": "Nb2O5", "space_group": "C2/c", "share_of_atoms": 0.583, "formation_energy_eV_per_atom": -2.889, "structure_is_from": "the Materials Project"}, {"formula": "LiNbO3", "space_group": "R3c", "share_of_atoms": 0.417, "formation_energy_eV_per_atom": -2.797, "structure_is_from": "the Materials Project"}], "energy_above_that_mixture_meV_per_atom": -12}, "measured": ["Measured on LiNb3O8 (P21/c): band gap 3.76 eV (powder, diffuse reflectance).", "Measured on LiNb3O8 (P21/c): band gap 3.71 eV (powder, diffuse reflectance).", "Measured on LiNb3O8 (P21/c): band gap 3.89 eV (powder, optical absorption edge).", "Measured on LiNb3O8 (P21/c): volume 11.40 Å³/atom (diffraction)."], "notes_on_the_results": {"notes": ["Through its 6 O, Li shares edges with 2 Nb, and corners with 8 Nb. Through its 6 O, Nb1 shares edges with 2 Li, and corners with 8 Nb (Nb–O–Nb 130 to 136°). Through its 6 O, Nb2 shares edges with 2 Nb, and corners with 4 Li and 4 Nb (Nb–O–Nb 130 to 136°).", "Another structure of this formula, a measured one (COD 9015591) in space group P2_1/c, lies 2 meV per atom below the crystal, which counts as a tie, and has nearly the same volume.", "The relaxed crystal is itself among the listed phases, one built by analogy with a form of LiTa₃O₈.", "No moments survive from a start with parallel spins.", "The band gap is indirect, from Γ to a point near k = (0.1, 0, −0.25). The least direct gap lies at a point near k = (0.04, 0.06, −0.13). Here k is in the reciprocal axes of the conventional cell."]}, "run_times": {"relaxation_and_ground_state": ["The learned potential PET-MAD, first guess at the structure, which DFT may not use (24 atoms): 15 s on 4 vCPUs (AMD EPYC).", "r²SCAN single point (24 atoms, 36 k-points, spin-polarised): 13 s on 4 vCPUs (AMD EPYC).", "r²SCAN single point (24 atoms, 144 k-points): 8 s on 16 vCPUs (AMD EPYC).", "r²SCAN relaxation (24 atoms, 36 k-points, 6 steps): 9 s on 16 vCPUs (AMD EPYC).", "r²SCAN single point with band energies, 2 runs (24 atoms, 36 k-points): 6 s (bands at 26 k-points) and 10 s (bands at 79 k-points) on 16 vCPUs (AMD EPYC).", "Together these used 11 vCPU-minutes."]}}